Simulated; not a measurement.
{"formula": "YInTeS", "space_group": "R3m", "property": "band gap", "method": {"name": "HSE06, without phonons or spin–orbit coupling, but for the values that name the coupling", "program": "dft", "known_error": "In our tests on 150 semiconductors to which it gave 1 to 4 eV, HSE06 missed the measured gap by 0.3 eV on average, and was up to about 1 eV too narrow in ionic ones."}, "notes": ["HSE06's band edges were sought on its k-mesh, at points where the ground state's bands lie at or near their edges, and where its own levels pointed to a narrower gap. So a place that symmetry doesn't fix is usually taken from those bands, and is only rough.", "The change that spin–orbit coupling makes to the gap is from HSE06 made self-consistent with it.", "In our tests on 16 gaps under 4 eV, HSE06 with the coupling was 0.2 eV narrower than measured on average, and it can be 1 eV narrower in an ionic crystal.", "Coordinates of k are in the reciprocal axes of the conventional cell."], "values": {"band_gap_eV": 1.32, "gap_type": "indirect", "valence_top_at": "zone-boundary point k = (0, 0, 1.5)", "conduction_bottom_at": "near k = (0.14, 0.43, 1)", "least_direct_gap_eV": 2.35, "least_direct_gap_at": "zone-boundary point k = (0, 0, 1.5)", "band_gap_with_spin_orbit_eV": 1.23, "least_direct_gap_with_spin_orbit_eV": 2.28}, "structure": {"cell": {"a": 4.193, "c": 23.434}, "sites": [["Y", "3a", 0, 0, 0], ["In", "3a", 0, 0, 0.1602], ["Te", "3a", 0, 0, 0.5811], ["S", "3a", 0, 0, 0.3842]], "relaxed_in": "r²SCAN+rVV10", "starting_structure": "a calculated one from the Alexandria database"}, "ground_state": {"method": "r²SCAN+rVV10", "program": "dft", "energy_above_hull_meV_per_atom": 113, "band_gap_eV": 1.01, "band_gap_with_spin_orbit_eV": 0.93, "magnetic_order": "none"}, "run_times": {"this_property": ["HSE06 single point with band energies, 3 runs (4 atoms): from 8 s (32 k-points, bands at 1 k-point) to 20 s (196 k-points, bands at 4 k-points) on 16 vCPUs (AMD EPYC), summing to 44 s.", "HSE06+SOC single point with band energies (4 atoms, 32 k-points, bands at 1 k-point): 36 s on 16 vCPUs (AMD EPYC).", "Together these used 21 vCPU-minutes."]}}